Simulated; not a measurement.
{"formula": "BaMo2(P2O7)2", "space_group": "C2/c", "property": "Raman spectrum", "method": {"name": "harmonic modes at Γ, from force constants by displacements in r²SCAN+U, and Raman tensors by perturbation theory in PBEsol, with Placzek's formula for a powder's areas at 532 nm and 300 K, off resonance", "program": "The DFT code, with our own scripts for the modes, their symmetries and their areas", "known_error": "In our tests on 11 magnets with a gap, ten of them with a U, half of 62 measured Raman lines were met within 1.2%, and nine in ten within 3.8%."}, "notes": ["Strongest means of largest area. Widths aren't calculated, and a narrow line may stand taller.", "At third order the DFT code takes a magnet only in a GGA without a U, whose gap is usually far too narrow, and the response may then be several times too large. So the lines' areas, the permittivity and any longitudinal frequency are unsettled, and nothing that rests on them counts as a value.", "Only a few kinds of bond are examined in naming a mode's motion, so it may also stretch others.", "The magnetic order has less symmetry than the atoms, and the modes are averaged over its domains, so any splitting that it causes is left out.", "Scattering by magnons is left out.", "The remaining notes are on the crystal's structure and ground state.", "The gap in r²SCAN+U may be too narrow, but a U on Mo or W can also open a gap in a crystal that is really a metal.", "r²SCAN+U can choose the wrong magnetic order, or give one to a crystal that really has none."], "caution": "Some of these results are doubtful; see the notes after them.", "values": {"lines_allowed_by_symmetry": 57, "strongest_line_cm-1": null, "strongest_line_percent_of_area": null, "strongest_line_efficiency_1e-9_per_cm_per_sr": null, "total_efficiency_1e-9_per_cm_per_sr": null, "lines": [{"frequency_cm-1": 95, "symmetry": "Bg", "area_percent_of_strongest": null, "kinetic_energy_and_motion": "O 71%, P 23%"}, {"frequency_cm-1": 105, "symmetry": "Ag", "area_percent_of_strongest": null, "kinetic_energy_and_motion": "O 84%"}, {"frequency_cm-1": 105, "symmetry": "Bg", "area_percent_of_strongest": null, "kinetic_energy_and_motion": "O 57%, Mo 33%"}, {"frequency_cm-1": 112, "symmetry": "Ag", "area_percent_of_strongest": null, "kinetic_energy_and_motion": "O 87%"}, {"frequency_cm-1": 134, "symmetry": "Ag", "area_percent_of_strongest": null, "kinetic_energy_and_motion": "O 45%, Mo 31%, P 24%"}, {"frequency_cm-1": 138, "symmetry": "Bg", "area_percent_of_strongest": null, "kinetic_energy_and_motion": "O 76%"}, {"frequency_cm-1": 144, "symmetry": "Bg", "area_percent_of_strongest": null, "kinetic_energy_and_motion": "O 75%"}, {"frequency_cm-1": 149, "symmetry": "Ag", "area_percent_of_strongest": null, "kinetic_energy_and_motion": "O 75%, P 15%"}, {"frequency_cm-1": 154, "symmetry": "Bg", "area_percent_of_strongest": null, "kinetic_energy_and_motion": "O 56%, P 26%, Mo 18%; shifts P₂O₇ groups"}, {"frequency_cm-1": 159, "symmetry": "Ag", "area_percent_of_strongest": null, "kinetic_energy_and_motion": "O 82%, P 17%"}, {"frequency_cm-1": 166, "symmetry": "Bg", "area_percent_of_strongest": null, "kinetic_energy_and_motion": "O 65%, Mo 18%, P 17%"}, {"frequency_cm-1": 187, "symmetry": "Ag", "area_percent_of_strongest": null, "kinetic_energy_and_motion": "O 76%, P 23%"}, {"frequency_cm-1": 195, "symmetry": "Bg", "area_percent_of_strongest": null, "kinetic_energy_and_motion": "O 79%, P 16%; bends P₂O₇ groups"}, {"frequency_cm-1": 199, "symmetry": "Ag", "area_percent_of_strongest": null, "kinetic_energy_and_motion": "O 62%, Mo 26%"}, {"frequency_cm-1": 205, "symmetry": "Bg", "area_percent_of_strongest": null, "kinetic_energy_and_motion": "O 87%"}, {"frequency_cm-1": 269, "symmetry": "Ag", "area_percent_of_strongest": null, "kinetic_energy_and_motion": "O 87%; bends P₂O₇ groups"}, {"frequency_cm-1": 284, "symmetry": "Bg", "area_percent_of_strongest": null, "kinetic_energy_and_motion": "O 65%, Mo 22%"}, {"frequency_cm-1": 285, "symmetry": "Ag", "area_percent_of_strongest": null, "kinetic_energy_and_motion": "O 78%, P 21%"}, {"frequency_cm-1": 299, "symmetry": "Bg", "area_percent_of_strongest": null, "kinetic_energy_and_motion": "O 61%, Mo 26%"}, {"frequency_cm-1": 304, "symmetry": "Bg", "area_percent_of_strongest": null, "kinetic_energy_and_motion": "O 77%"}, {"frequency_cm-1": 314, "symmetry": "Ag", "area_percent_of_strongest": null, "kinetic_energy_and_motion": "O 68%, Mo 19%"}, {"frequency_cm-1": 347, "symmetry": "Ag", "area_percent_of_strongest": null, "kinetic_energy_and_motion": "O 93%; bends P₂O₇ groups"}, {"frequency_cm-1": 352, "symmetry": "Bg", "area_percent_of_strongest": null, "kinetic_energy_and_motion": "O 82%; bends P₂O₇ groups"}, {"frequency_cm-1": 370, "symmetry": "Bg", "area_percent_of_strongest": null, "kinetic_energy_and_motion": "O 79%; bends P₂O₇ groups"}, {"frequency_cm-1": 379, "symmetry": "Ag", "area_percent_of_strongest": null, "kinetic_energy_and_motion": "O 81%, P 19%; bends P₂O₇ groups"}, {"frequency_cm-1": 398, "symmetry": "Bg", "area_percent_of_strongest": null, "kinetic_energy_and_motion": "O 92%; bends P₂O₇ groups"}, {"frequency_cm-1": 408, "symmetry": "Ag", "area_percent_of_strongest": null, "kinetic_energy_and_motion": "O 93%; bends P₂O₇ groups"}, {"frequency_cm-1": 426, "symmetry": "Bg", "area_percent_of_strongest": null, "kinetic_energy_and_motion": "O 96%; bends P₂O₇ groups"}, {"frequency_cm-1": 430, "symmetry": "Ag", "area_percent_of_strongest": null, "kinetic_energy_and_motion": "O 96%; bends P₂O₇ groups"}, {"frequency_cm-1": 492, "symmetry": "Bg", "area_percent_of_strongest": null, "kinetic_energy_and_motion": "O 70%, P 28%; bends P₂O₇ groups"}, {"frequency_cm-1": 502, "symmetry": "Ag", "area_percent_of_strongest": null, "kinetic_energy_and_motion": "O 79%, P 20%; bends P₂O₇ groups"}, {"frequency_cm-1": 502, "symmetry": "Bg", "area_percent_of_strongest": null, "kinetic_energy_and_motion": "O 83%; bends P₂O₇ groups"}, {"frequency_cm-1": 510, "symmetry": "Ag", "area_percent_of_strongest": null, "kinetic_energy_and_motion": "O 74%, P 26%; bends P₂O₇ groups"}, {"frequency_cm-1": 532, "symmetry": "Ag", "area_percent_of_strongest": null, "kinetic_energy_and_motion": "O 73%, P 26%; bends P₂O₇ groups"}, {"frequency_cm-1": 546, "symmetry": "Bg", "area_percent_of_strongest": null, "kinetic_energy_and_motion": "O 71%, P 27%; bends P₂O₇ groups"}, {"frequency_cm-1": 571, "symmetry": "Bg", "area_percent_of_strongest": null, "kinetic_energy_and_motion": "O 73%, P 26%; bends P₂O₇ groups"}, {"frequency_cm-1": 575, "symmetry": "Ag", "area_percent_of_strongest": null, "kinetic_energy_and_motion": "O 70%, P 30%; bends P₂O₇ groups"}, {"frequency_cm-1": 592, "symmetry": "Bg", "area_percent_of_strongest": null, "kinetic_energy_and_motion": "O 70%, P 28%; bends P₂O₇ groups"}, {"frequency_cm-1": 603, "symmetry": "Ag", "area_percent_of_strongest": null, "kinetic_energy_and_motion": "O 76%, P 23%; bends P₂O₇ groups"}, {"frequency_cm-1": 609, "symmetry": "Bg", "area_percent_of_strongest": null, "kinetic_energy_and_motion": "O 68%, P 31%; bends P₂O₇ groups"}, {"frequency_cm-1": 621, "symmetry": "Ag", "area_percent_of_strongest": null, "kinetic_energy_and_motion": "O 74%, P 24%; bends P₂O₇ groups"}, {"frequency_cm-1": 742, "symmetry": "Ag", "area_percent_of_strongest": null, "kinetic_energy_and_motion": "P 53%, O 47%; stretches P–O symmetrically"}, {"frequency_cm-1": 759, "symmetry": "Bg", "area_percent_of_strongest": null, "kinetic_energy_and_motion": "O 52%, P 47%; stretches P–O symmetrically"}, {"frequency_cm-1": 939, "symmetry": "Ag", "area_percent_of_strongest": null, "kinetic_energy_and_motion": "O 79%, P 21%; stretches P–O antisymmetrically"}, {"frequency_cm-1": 940, "symmetry": "Bg", "area_percent_of_strongest": null, "kinetic_energy_and_motion": "O 78%, P 22%; stretches P–O"}, {"frequency_cm-1": 1015, "symmetry": "Bg", "area_percent_of_strongest": null, "kinetic_energy_and_motion": "O 89%; stretches P–O"}, {"frequency_cm-1": 1017, "symmetry": "Ag", "area_percent_of_strongest": null, "kinetic_energy_and_motion": "O 88%; stretches P–O"}, {"frequency_cm-1": 1059, "symmetry": "Ag", "area_percent_of_strongest": null, "kinetic_energy_and_motion": "O 79%, P 21%; stretches P–O"}, {"frequency_cm-1": 1060, "symmetry": "Bg", "area_percent_of_strongest": null, "kinetic_energy_and_motion": "O 77%, P 23%; stretches P–O"}, {"frequency_cm-1": 1090, "symmetry": "Bg", "area_percent_of_strongest": null, "kinetic_energy_and_motion": "O 68%, P 32%; stretches P–O antisymmetrically"}, {"frequency_cm-1": 1091, "symmetry": "Ag", "area_percent_of_strongest": null, "kinetic_energy_and_motion": "O 68%, P 32%; stretches P–O"}, {"frequency_cm-1": 1108, "symmetry": "Bg", "area_percent_of_strongest": null, "kinetic_energy_and_motion": "O 62%, P 38%; stretches P–O antisymmetrically"}, {"frequency_cm-1": 1132, "symmetry": "Ag", "area_percent_of_strongest": null, "kinetic_energy_and_motion": "O 60%, P 40%; stretches P–O antisymmetrically"}, {"frequency_cm-1": 1143, "symmetry": "Bg", "area_percent_of_strongest": null, "kinetic_energy_and_motion": "O 61%, P 39%; stretches P–O antisymmetrically"}, {"frequency_cm-1": 1147, "symmetry": "Ag", "area_percent_of_strongest": null, "kinetic_energy_and_motion": "O 64%, P 36%; stretches P–O antisymmetrically"}, {"frequency_cm-1": 1209, "symmetry": "Ag", "area_percent_of_strongest": null, "kinetic_energy_and_motion": "O 61%, P 39%; stretches P–O antisymmetrically"}, {"frequency_cm-1": 1235, "symmetry": "Bg", "area_percent_of_strongest": null, "kinetic_energy_and_motion": "O 62%, P 38%; stretches P–O antisymmetrically"}], "optical_modes_by_where_symmetry_allows_them": {"Raman": "28Ag + 29Bg", "infrared": "33Au + 33Bu"}, "mean_electronic_permittivity_in_PBEsol": null}, "structure": {"cell": {"a": 10.884, "b": 10.68, "c": 9.871, "beta": 103.68}, "sites": [["Ba", "4c", 0.25, 0.25, 0], ["Mo", "4a", 0, 0, 0], ["Mo", "4e", 0, 0.4507, 0.25], ["P", "8f", 0.055, 0.3086, 0.5588], ["P", "8f", 0.2239, 0.0454, 0.301], ["O", "8f", 0.0154, 0.1783, 0.5937], ["O", "8f", 0.0379, 0.402, 0.9018], ["O", "8f", 0.0632, 0.3193, 0.4093], ["O", "8f", 0.1342, 0.0859, 0.1659], ["O", "8f", 0.1622, 0.0131, 0.4182], ["O", "8f", 0.1851, 0.4405, 0.2125], ["O", "8f", 0.1917, 0.3291, 0.6609]], "relaxed_in": "r²SCAN+U (U = 2.7 eV on Mo)", "starting_structure": "a measured one from the Crystallography Open Database"}, "ground_state": {"method": "r²SCAN+U", "program": "dft", "energy_above_hull_meV_per_atom": 0, "magnetic_order": "ferrimagnetic", "kind_of_order_is_decided_in_this_method": false}, "notes_on_the_results": {"notes": ["By the unsettled areas, the line of largest area, at 1147 cm⁻¹ and of symmetry Ag, has an efficiency of 80.9 × 10⁻⁹ per cm and steradian, and 15% of the area of all the lines. Together, they have 534 × 10⁻⁹ per cm and steradian.", "In the vibration at 1147 cm⁻¹, with the largest move of an atom taken as 0.1 Å, the first-order changes of length include −0.04 to +0.15 Å for P–O (1.50 to 1.62 Å long, and changing most at 1.51), −0.09 to +0.01 Å for Mo–O (2.10 to 2.14 Å long, and changing most at 2.11) and −0.02 to +0.01 Å for Ba–O (2.80 to 3.12 Å long, and changing most at 3.02).", "For the three strongest lines by the unsettled areas, the sites with at least 15% of the kinetic energy are: O5 (42%), P2 (23%) and O3 (21%) in the Ag line at 1147 cm⁻¹; O4 (26%), O6 (19%), P1 (16%) and O2 (16%) in the Ag line at 1059 cm⁻¹; P2 (29%), P1 (24%) and O7 (21%) in the Ag line at 742 cm⁻¹. An element's sites are numbered in the structure's order.", "With a least direct gap of only 1.49 eV in PBEsol, the Raman strengths are rough, and in our test a gap of 1.2 eV gave ZnO the wrong strongest line. They grow fast as a gap narrows, so any error in the gap shows in them, and a laser of 2.33 eV that is near the real gap, or above it, gives other strengths, by resonance.", "A separate calculation of its harmonic spectrum, by frozen waves, found no imaginary mode at its own wavevectors.", "The remaining notes are on the crystal's structure and ground state.", "The magnetic order is undecided, since the lowest states are too close to rank with confidence.", "The gap depends on the order: in r²SCAN+U and on the same k-points, another state, with opposed spins and no net moment, has a gap that is 0.08 eV wider."]}, "run_times": {"this_property": ["r²SCAN+U finite-difference Γ-point phonons with their ground state (42 atoms, 18 k-points, spin-polarised): 38 min on 16 vCPUs (Intel Xeon).", "PBEsol single point, 2 runs (42 atoms, spin-polarised): 8 s (18 k-points) and 28 s (75 k-points) on 16 vCPUs (AMD EPYC).", "PBEsol DFPT Raman tensors and χ⁽²⁾ with their ground state (42 atoms, 3×3×3 k-mesh, 4×4×4 k-mesh for the field's response in a reduced basis, spin-polarised): 51 min on 32 vCPUs (AMD EPYC).", "PBEsol single point with band energies, 2 runs (42 atoms, 75 k-points, spin-polarised): 34 s (bands at 16 k-points) and 50 s (bands at 83 k-points) on 16 vCPUs (AMD EPYC).", "Together these used 38 vCPU-hours."]}}